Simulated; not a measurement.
{"series": "Be on B's site in different crystals, at a charge of −1, as a scatterer of heat", "what_changes": "the host, in order of its own conductivity", "about": "These values are gathered from the members' own records, and the series may have further members that aren't given here. A pair of members is compared in the methods that have both. The methods disagree on it if two put it in opposite orders, each by more than any stated margin, and it's otherwise too close to tell if one is within that margin. Signs are counted likewise. A percentage is null where the mean size is within the margin. Agreement between methods doesn't show that they're right.", "quantities": [{"quantity": "the thermal resistivity that 1e20 defects per cm³ add at 300 K, in m K/kW", "methods_and_checks": ["Each value is from VASP's force constants in that method, our T-matrix for one defect, and phono3py's Boltzmann equation, with our own sum over the three lowest branches. HSE06 and PBEsol take part of their force constants from r²SCAN, so the three aren't independent. Scattering by free carriers is left out, and for dopants that give them the measured added resistivity is typically four times r²SCAN's. For other impurities r²SCAN's is typically off by a factor of 1.6, either way. Both missed our pass mark of 1.5. Defects nearly always lower the conductivity, so the tally of signs says little here."], "members": [{"member": "BP", "r²SCAN": 0.84, "HSE06": 0.865, "PBEsol": 0.95}, {"member": "cubic BN", "r²SCAN": 0.206, "HSE06": 0.19, "PBEsol": 0.206}, {"member": "BAs", "r²SCAN": 2.69, "HSE06": 2.65, "PBEsol": 2.8}], "agreement": {"all methods": {"on_each_member's_sign": {"agree": 3, "disagree": 0}, "on_each_pair's_order": {"agree": 3, "disagree": 0}}, "HSE06 against r²SCAN": {"on_each_member's_sign": {"agree": 3, "disagree": 0}, "on_each_pair's_order": {"agree": 3, "disagree": 0}, "mean_difference": -0.0103, "mean_absolute_difference_as_percent_of_the_mean_size": 2.2, "mean_absolute_difference_in_changes_between_members_as_percent_of_their_mean_size": 2.6}, "PBEsol against r²SCAN": {"on_each_member's_sign": {"agree": 3, "disagree": 0}, "on_each_pair's_order": {"agree": 3, "disagree": 0}, "mean_difference": 0.0733, "mean_absolute_difference_as_percent_of_the_mean_size": 5.9, "mean_absolute_difference_in_changes_between_members_as_percent_of_their_mean_size": 4.4}}}, {"quantity": "the fall in the conductivity, as a mean over directions, at 300 K with 1e20 defects per cm³, in per cent", "methods_and_checks": ["Each value is from VASP's force constants in that method, our T-matrix for one defect, and phono3py's Boltzmann equation, with our own sum over the three lowest branches. HSE06 and PBEsol take part of their force constants from r²SCAN, so the three aren't independent. Scattering by free carriers is left out, and for dopants that give them the measured added resistivity is typically four times r²SCAN's. For other impurities r²SCAN's is typically off by a factor of 1.6, either way. Both missed our pass mark of 1.5. Defects nearly always lower the conductivity, so the tally of signs says little here."], "members": [{"member": "BP", "r²SCAN": 27.5, "HSE06": 30.7, "PBEsol": 31.1}, {"member": "cubic BN", "r²SCAN": 14.0, "HSE06": 14.3, "PBEsol": 14.8}, {"member": "BAs", "r²SCAN": 79.5, "HSE06": 81.1, "PBEsol": 77.7}], "agreement": {"margin": 1.0, "all methods": {"on_each_member's_sign": {"agree": 3, "disagree": 0}, "on_each_pair's_order": {"agree": 3, "disagree": 0}}, "HSE06 against r²SCAN": {"on_each_member's_sign": {"agree": 3, "disagree": 0}, "on_each_pair's_order": {"agree": 3, "disagree": 0}, "mean_difference": 1.7, "mean_absolute_difference_as_percent_of_the_mean_size": 4.2, "mean_absolute_difference_in_changes_between_members_as_percent_of_their_mean_size": 4.4}, "PBEsol against r²SCAN": {"on_each_member's_sign": {"agree": 3, "disagree": 0}, "on_each_pair's_order": {"agree": 3, "disagree": 0}, "mean_difference": 0.867, "mean_absolute_difference_as_percent_of_the_mean_size": 5.1, "mean_absolute_difference_in_changes_between_members_as_percent_of_their_mean_size": 8.2}}}, {"quantity": "the guest's mean stiffness against being moved alone, as a change in per cent from that of the atom that it replaces", "methods_and_checks": ["Each value is from VASP's force constants in that method, our T-matrix for one defect, and phono3py's Boltzmann equation, with our own sum over the three lowest branches. HSE06 and PBEsol take part of their force constants from r²SCAN, so the three aren't independent. Scattering by free carriers is left out, and for dopants that give them the measured added resistivity is typically four times r²SCAN's. For other impurities r²SCAN's is typically off by a factor of 1.6, either way. Both missed our pass mark of 1.5."], "members": [{"member": "BP", "r²SCAN": -19.0, "HSE06": -19.0, "PBEsol": -18.0}, {"member": "cubic BN", "r²SCAN": -30.0, "HSE06": -29.0, "PBEsol": -28.0}, {"member": "BAs", "r²SCAN": -18.0, "HSE06": -18.0, "PBEsol": -17.0}], "agreement": {"margin": 2.0, "all methods": {"on_each_member's_sign": {"agree": 3, "disagree": 0}, "on_each_pair's_order": {"agree": 2, "disagree": 0, "too_close_to_tell": 1}}, "HSE06 against r²SCAN": {"on_each_member's_sign": {"agree": 3, "disagree": 0}, "on_each_pair's_order": {"agree": 2, "disagree": 0, "too_close_to_tell": 1}, "mean_difference": 0.333, "mean_absolute_difference_as_percent_of_the_mean_size": 1.5, "mean_absolute_difference_in_changes_between_members_as_percent_of_their_mean_size": 8.3}, "PBEsol against r²SCAN": {"on_each_member's_sign": {"agree": 3, "disagree": 0}, "on_each_pair's_order": {"agree": 2, "disagree": 0, "too_close_to_tell": 1}, "mean_difference": 1.33, "mean_absolute_difference_as_percent_of_the_mean_size": 6.0, "mean_absolute_difference_in_changes_between_members_as_percent_of_their_mean_size": 8.3}}}]}